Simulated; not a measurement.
{"formula": "Y3CrPt12", "space_group": "P4/mmm", "property": "Bader charges", "method": {"name": "r²SCAN, with Bader's analysis of the density", "program": "our DFT code", "known_error": "In our tests on over 100 crystals, our DFT code's and VASP's mean charges of an element differed by 0.01 e in the median, and by about 0.3 e at most, in perchlorates, where our DFT code's match a calculation with all the electrons."}, "notes": ["Sites are numbered by element in the order of the structure's list, and are given only where an element's atoms differ by 0.05 e or more.", "A Bader charge is not an oxidation state: in a salt it's usually smaller, and in an alloy it also counts how the atoms share the space.", "Our own script averages the atoms' charges, and gives any maximum of the density on a bond between two like atoms of a non-metal or metalloid to those atoms.", "Electrons between the atoms, as in an electride, count as an atom's unless the density has a maximum there.", "The values leave out spin–orbit coupling.", "The remaining notes are on the crystal's structure and ground state.", "r²SCAN puts the magnetic metals Cr, Fe and Co too low in energy beside many of their compounds, so one that has been made can seem unstable, most of all where that element is among its competing phases.", "r²SCAN can give a metal moments that are too large, or that the real one lacks, and can choose the wrong order."], "caution": "The crystal's structure or ground state is in some doubt; see the notes after the results.", "structure": {"cell": {"a": 4.053, "c": 16.193}, "sites": [["Y", "1a", 0, 0, 0], ["Y", "2g", 0, 0, 0.255], ["Cr", "1b", 0, 0, 0.5], ["Pt", "1c", 0.5, 0.5, 0], ["Pt", "1d", 0.5, 0.5, 0.5], ["Pt", "2h", 0.5, 0.5, 0.257], ["Pt", "4i", 0, 0.5, 0.128], ["Pt", "4i", 0, 0.5, 0.3857]], "relaxed_in": "r²SCAN", "starting_structure": "a calculated one from the Alexandria database"}, "values": {"mean_charges_e": {"Y": 1.8, "Cr": 1.19, "Pt": -0.55}, "charges_of_unlike_sites_e": {"Pt1": -0.62, "Pt2": -0.33, "Pt3": -0.62, "Pt4": -0.6, "Pt5": -0.5}, "mean_basin_volumes_Å3": {"Y": 12.1, "Cr": 9.7, "Pt": 18.3}}, "ground_state": {"method": "r²SCAN", "program": "our DFT code", "energy_above_hull_meV_per_atom": 22, "magnetic_order": "antiferromagnetic"}, "notes_on_the_results": {"notes": ["The remaining notes are on the crystal's structure and ground state.", "A non-collinear magnetic order, of which none was calculated, is likely to be lower."]}, "run_times": {"this_property": ["Our DFT code, r²SCAN single point with Bader charges (64 atoms, 200 k-points, spin-polarised): 41 min on 32 vCPUs (Intel Xeon)."]}}